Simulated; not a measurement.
{"formula": "VCu2Au3", "space_group": "P4/mmm", "property": "magnetic ground state among collinear orders", "method": {"name": "r²SCAN", "program": "dft", "known_error": "On metals of V to Ni other than oxides and halides in our tests, it told rightly whether a magnet has a net moment or is an antiferromagnet in 82 of 96, made strong magnets' net moments 14% too large on average, and gave moments to 13 of 22 that have no magnetic order. Its competing phases and elements may have used any of our builds. Put on one zero, their energies agreed within 0.13 meV per atom in nine of ten, but about one magnetic run in fifty ended in another state."}, "notes": ["The moments are spins alone, and a site's is that within a sphere whose radius is about 0.4 of its atom's shortest bond.", "The values with spin–orbit coupling rest on a further run, with no atom moved and the spins started along c. All the others leave it out.", "Plain r²SCAN's moments in the antiferromagnetic metals that we tested were about right where the measured ones are large, but 1 to 2 μB too high where those are about 2 μB or less. Plain r²SCAN also gives moments, small or large, to many metals that have no magnetic order."], "caution": "Some of these results are doubtful; see the notes after them.", "values": {"magnetic_order": "antiferromagnetic", "kind_of_order_is_decided_in_this_method": true, "net_moment_μB_per_formula_unit": 0.0, "site_moments_μB": {"V": [2.12, -2.12]}, "with_spin_orbit": {"sizes_of_spin_moments_μB": {"V": 2.09}}, "without_it_on_the_same_k_points": {"sizes_of_spin_moments_μB": {"V": 2.1}}, "list_of_orders": [{"order": "the ground state's order (spins opposed in all of the V–V pairs at 2.94 Å and all at 10.44 Å)", "energy_meV_per_magnetic_atom": -178}, {"order": "spins opposed in all of the V–V pairs at 2.94 Å and none at 10.44 Å", "energy_meV_per_magnetic_atom": -176}, {"order": "spins opposed in half of the V–V pairs at 2.94 Å and all at 10.44 Å", "energy_meV_per_magnetic_atom": -153}, {"order": "parallel spins", "energy_meV_per_magnetic_atom": 0}]}, "structure": {"cell": {"a": 2.941, "c": 10.442}, "sites": [["V", "1a", 0, 0, 0], ["Cu", "2g", 0, 0, 0.3411], ["Au", "1d", 0.5, 0.5, 0.5], ["Au", "2h", 0.5, 0.5, 0.1785]], "relaxed_in": "r²SCAN", "starting_structure": "a calculated one from the Alexandria database"}, "ground_state": {"method": "r²SCAN", "program": "dft", "energy_above_hull_meV_per_atom": 22}, "notes_on_the_results": {"notes": ["By their coarse meshes of k-points, the list's energies can be several meV off.", "The crystal's relaxation moved far from the starting structure.", "Spins are opposed in all of the V–V pairs at 2.94 Å and in none at 4.16 Å. The spins form alternating (111) layers, 2.0 Å apart.", "This is the lowest state found from 17 collinear starts. The list's distances and energies, per V, are from rougher runs with fewer k-points, on one structure close to the final one. With the two compared states relaxed and with the full k-points, this state lies 161 meV per V below parallel spins. The list leaves out further states, from +5.2 up."]}}